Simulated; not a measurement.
{"formula": "Sn2OF5", "space_group": "C2/m", "property": "effective masses", "method": {"name": "r²SCAN without spin–orbit coupling or phonons, as the bare bands' conductivity masses, averaged over each edge's carriers at 300 K", "program": "The DFT code and BoltzTraP2 26.3.1", "known_error": "In our tests against HSE06 with spin–orbit coupling, r²SCAN's mean masses were 8% off for the electrons of 12 semiconductors and 13% off for the holes of nine, which were mostly too light."}, "notes": ["A carrier's mass is the harmonic mean over directions.", "The distance to the next band is the least at one k-point, among the states within 0.1 eV of the edge.", "Coordinates of k are in the reciprocal axes of the conventional cell.", "The remaining notes are on the crystal's structure and ground state.", "The gap of a halide in r²SCAN is typically 25 to 35% too narrow, by our tests."], "structure": {"cell": {"a": 9.185, "b": 6.685, "c": 8.33, "beta": 116.46}, "sites": [["Sn", "2a", 0, 0, 0], ["Sn", "2c", 0, 0, 0.5], ["Sn", "4i", 0.4718, 0, 0.1759], ["O", "4g", 0, 0.3053, 0], ["F", "4i", 0.1038, 0, 0.2609], ["F", "4i", 0.2225, 0, -0.0014], ["F", "4i", 0.2994, 0, 0.6473], ["F", "8j", 0.087, 0.2908, 0.7001]], "relaxed_in": "r²SCAN", "starting_structure": "a measured one from the Crystallography Open Database"}, "values": {"electron_mass_mₑ": 0.51, "electron_masses_by_direction_mₑ": {"along b": 0.45, "at 11° from c": 0.51, "at 11° from the normal to the bc plane": 0.6}, "electron_density_of_states_mass_mₑ": 0.5, "effective_density_of_conduction_states_at_300_K_per_cm3": 9e+18, "conduction_bottom_at": "zone-boundary point k = (0, 0, 0.5)", "distance_to_the_next_conduction_band_eV": 2.25, "hole_mass_mₑ": 2.5, "hole_masses_by_direction_mₑ": {"along b": 1.1, "at 12° from a": 4.1, "at 12° from the normal to the ab plane": 13}, "hole_density_of_states_mass_mₑ": 5.6, "effective_density_of_valence_states_at_300_K_per_cm3": 3.3e+20, "valence_top_at": "near k = (0.01, 0.6, 0.48)", "distance_to_the_next_valence_band_eV": 1.76}, "ground_state": {"method": "r²SCAN", "program": "dft", "energy_above_hull_meV_per_atom": 0, "magnetic_order": "none"}, "run_times": {"this_property": ["r²SCAN single point with band energies, 5 runs (16 atoms, 48 k-points): from 7 s (bands at 72 k-points) to 28 s (bands at 285 k-points) on 16 vCPUs, summing to 85 s.", "r²SCAN single point with band energies (16 atoms, 48 k-points, bands at 1 k-point): 6 s on 4 vCPUs (AMD EPYC).", "BoltzTraP2, band interpolation and Boltzmann transport (16 atoms, 2 bands, 583 irreducible k-points): 8 s on 4 vCPUs (AMD EPYC).", "Together these used 24 vCPU-minutes."]}}